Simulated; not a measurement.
{"formula": "SrPd2Cu3", "space_group": "P6/mmm", "property": "plasma frequency and Fermi velocity", "method": {"name": "r²SCAN", "program": "The DFT code and BoltzTraP2 26.3.1", "known_error": "In our tests on 28 metals, its plasma frequencies missed the measured ones by 13% in the median and were mostly too high, most of all in the magnets Fe and FeSn, at 1.7 and 2.6 times the measured."}, "notes": ["BoltzTraP2 interpolated the bands from 189 irreducible k-points. The sums over the Fermi surface are at 300 K, without spin–orbit coupling. The plasma frequency is Drude's, unscreened. All electrons are taken to have one mean free path λ, which isn't calculated. Correlations that make electrons heavier are left out."], "values": {"plasma_frequency_eV": 5.2, "rms_fermi_velocity_1e5_m_per_s": 7.67, "resistivity_times_mean_free_path_1e-16_ohm_m2": 14.6}, "structure": {"cell": {"a": 5.256, "c": 4.203}, "sites": [["Sr", "1a", 0, 0, 0], ["Pd", "2c", "1/3", "2/3", 0], ["Cu", "3g", 0.5, 0, 0.5]], "relaxed_in": "r²SCAN", "starting_structure": "a calculated one from the Open Quantum Materials Database"}, "ground_state": {"method": "r²SCAN", "program": "dft", "energy_above_hull_meV_per_atom": 28, "magnetic_order": "none"}, "notes_on_the_results": {"notes": ["On their own k-mesh, these sums have 0.29 states per eV and atom at the Fermi level.", "The resistivity times λ is 14.6 × 10⁻¹⁶ Ω m² in the ab plane and 14.7 along c, with a harmonic mean of 14.6."]}, "run_times": {"this_property": ["r²SCAN single point with band energies, 3 runs (6 atoms, 640 k-points): from 11 s (bands at 72 k-points) to 26 s (bands at 320 k-points) on 4 vCPUs (AMD EPYC), summing to 51 s.", "BoltzTraP2, band interpolation and Boltzmann transport, 2 runs (6 atoms, 3 bands): 8 s (189 irreducible k-points) and 9 s (72 irreducible k-points) on 4 vCPUs (AMD EPYC).", "Together these used 4.5 vCPU-minutes."]}}